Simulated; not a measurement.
{"formula": "Ga2Se3", "space_group": "P6_122", "property": "relaxed structure and formation energy", "method": {"name": "r²SCAN+rVV10", "program": "dft"}, "notes": ["A learned potential took the relaxation's first steps, and DFT finished it. No distortion of lower symmetry was looked for, except any that an order of spins or orbitals brings, so the crystal may be unstable against one.", "The hull is built from a list of measured and predicted phases of these elements, in the same method. Most of those were relaxed by a learned potential and then loosely by DFT, which in a few left the potential's cell as it was.", "A label such as Se1 counts that element's sites, in the structure's order.", "The formation energy is relative to α-Ga and trigonal Se.", "The gap in r²SCAN+rVV10 is typically 20 to 30% too narrow, by our tests."], "structure": {"cell": {"a": 6.699, "c": 19.153}, "sites": [["Ga", "12c", 0.0078, 0.3139, 0.0279], ["Se", "6a", 0.6453, 0, 0], ["Se", "12c", 0.0449, 0.3512, 0.1572]], "relaxed_in": "r²SCAN+rVV10", "before_relaxation": {"source": "a guess, made by putting other elements into another crystal's structure, and relaxing or resizing it with learned potentials", "space_group": "P6_122", "cell": {"a": 6.739, "c": 19.385}, "sites": [["Ga", "12c", 0.0014, 0.3122, 0.0278], ["Se", "6a", 0.6406, 0, 0], ["Se", "12c", 0.0375, 0.3459, 0.1562]]}}, "values": {"formation_energy_eV_per_atom": -0.661, "energy_above_hull_meV_per_atom": 34, "cohesive_energy_eV_per_atom": 3.49, "band_gap_eV": 1.61, "gap_is_direct": true, "least_direct_gap_eV": 1.61, "density_g_per_cm3": 5.04, "volume_Å3_per_atom": 24.81, "magnetic_order": "none", "dimensions_of_bonding": 3, "is_polar": false, "nearest_neighbours_Å": {"Ga–Se": 2.34}, "neighbours": {"Ga": "4 Se at 2.34 to 2.49 Å [GaSe₄ tetrahedron, angles 95 to 119°]", "Se1": "2 Ga at 2.34 Å (108° apart)", "Se2": "3 Ga (1 at 2.43, 1 at 2.46 and 1 at 2.49 Å)"}, "shortest_distances_of_other_pairs_Å": {"Ga–Ga": 3.31}, "lowest_mixture_of_other_formulas": [{"formula": "Ga7Se10", "space_group": "R32", "share_of_atoms": 0.971, "formation_energy_eV_per_atom": -0.69, "structure_is_by_analogy": true}, {"formula": "Se", "share_of_atoms": 0.029}], "energy_above_that_mixture_meV_per_atom": 9}, "measured": ["Measured on Ga2Se3 (β, Cc): band gap 2.04 eV (77 K, indirect, electroabsorption).", "Measured on Ga2Se3 (phase not stated): band gap 1.9 eV.", "Measured on Ga2Se3 (phase not stated): cohesive energy 3.37 eV per atom (heats of formation).", "Measured on Ga2Se3 (cubic, F-43m): formation enthalpy -408.8 kJ/mol (298 K).", "Measured on Ga2Se3 (phase not stated): formation enthalpy -406 kJ/mol, or -0.8416 eV/atom.", "Measured on Ga2Se3 (phase not stated): formation enthalpy -406 kJ/mol, or -0.841 eV/atom (298 K, emf cell).", "Measured on Ga2Se3 (α, sphalerite, F-43m): smallest direct gap 2.1 eV.", "Measured on Ga2Se3 (Cc): volume 24.56 Å³/atom (diffraction)."], "notes_on_the_results": {"notes": ["Through its 4 Se, Ga shares an edge with 1 Ga, and corners with 5 Ga (Ga–Se–Ga 101 to 115°).", "The crystal lies 34 meV per atom above another structure of this formula, a measured one (COD 2020137) in space group Cc. That structure has a formation energy of −0.694 eV per atom and 24.6 Å³ per atom, and is listed with 10 atoms in its primitive cell. On its own mesh of k-points, that structure's gap is 1.6 eV in r²SCAN+rVV10.", "The relaxed crystal is itself among the listed phases, one built by analogy with a form of In₂Se₃.", "No moments survive from a start with parallel spins.", "The band gap is direct, at Γ."], "on_the_method": {"known_error": "On compounds with a large volume per atom in our tests, it missed measured formation enthalpies by 0.06 eV per atom and volumes by 1.7% on average. Its competing phases and elements may have used any of our builds. Put on one zero, their energies agreed within 0.13 meV per atom in nine of ten, but about one magnetic run in fifty ended in another state."}}, "run_times": {"relaxation_and_ground_state": ["The learned potential PET-MAD, first guess at the structure, which DFT may not use (30 atoms): 11 s on 4 vCPUs (Intel Xeon).", "r²SCAN+rVV10 single point, 2 runs (30 atoms): 17 s (32 k-points, spin-polarised) and 19 s (72 k-points) on 16 vCPUs (AMD EPYC).", "r²SCAN+rVV10 relaxation (30 atoms, 32 k-points, 6 steps): 24 s on 16 vCPUs (AMD EPYC).", "r²SCAN+rVV10 single point with band energies, 2 runs (30 atoms, 32 k-points): 16 s (bands at 3 k-points) and 33 s (bands at 26 k-points) on 16 vCPUs (AMD EPYC).", "Together these used 30 vCPU-minutes."]}}